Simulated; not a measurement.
{"material": "amorphous Sc₀.₈B₀.₂O₁.₅ on GaN", "family": "amorphous insulators on GaN and silicon carbide", "design": {"channel": "GaN", "host": "Sc", "guest": "B", "share": 0.2, "nitrogen": 0}, "what": "one cell of amorphous Sc₀.₈B₀.₂O₁.₅", "formula": "Sc35B9O66", "method": "Quenched from the melt with the learned potential PET-MAD, which also gave the vibrations, and relaxed with its cell in r²SCAN (our DFT code). The gap with vibrations is from one snapshot, so its difference from the gap at rest is noisy. A gap is at Γ. It passes over one filled level for every 20 anions, and up to as many empty ones that are spread over fewer than ten atoms. The number of empty levels that are passed over is 0 in r²SCAN, 0 in HSE06, and in dielectric-dependent PBE0 0 at rest and 1 in the snapshot. So those four gaps may not all end on the same level. With no empty level passed over in each, and the same filled ones, the gaps would be 4.53, 5.78, 6.59 and 6.15 eV. Our DFT code is version 0.2.0, and VASP is version 6.6.1, in our patched build r10. PET-MAD gives forces in two ways, as the gradient of its energy and by a quicker direct prediction, which needn't agree with it. This cell was quenched with the gradient, and the glasses in the method's own check against measurements with the direct forces. The optical permittivity is from r²SCAN in VASP.", "check_against_measurements": {"summary": "Barriers for holes were compared with 18 photoemission values from three groups, mostly of simple oxides on GaN. A change of insulator within one group's values was 0.63 eV off, against 1.03 eV for predicting no change, but among the metal oxides alone it was hardly better than predicting no change. Barriers for electrons failed the same check (1.6 eV off, no better than no change), and oxynitrides, the interface's own dipole and the other properties are unchecked.", "properties": {"barrier for holes": {"bar": "missed, with an error in a change of 0.63 eV, where 0.5 was allowed and predicting no change gives 1.03", "least_change_taken_as_resolved": "0.65 eV"}}, "failed": {"barrier for electrons": "an error in a change of 1.63 eV, against a bar of 0.50 and 1.60 for predicting no change"}}, "known_limit": "Against 12 measured cases on GaN and SiC, ten of this method's conduction edges were within about 0.8 eV, as often high as low. MgO's was about 3 eV too low, and that of an oxide of Al and Ti 1.5 eV too high. So a change in the barrier for electrons between insulators was no better than predicting none.", "caveats": ["By our own rule, a cell is partly crystallised if its cations' strongest Bragg peak is over half a perfect crystal's. Glassy ones have 0.15 to 0.4 of it, and some lie between.", "The hybrid's gaps of these glasses can miss those of real films by about 2 eV either way. Silica's is 9.9 eV against a measured 8.9 (Afanas'ev and Stesmans, 2000), and MgO's barriers on GaN are 2.3 eV for holes and 0.1 for electrons, against a measured 1.2 and 2.8 (Supardan and colleagues, 2019)."], "quench_ps": 13.8, "partly_crystallised": false, "density_g_cm3": 3.462, "optical_permittivity_zz": 3.924, "gap_ev": {"r2scan": 4.529, "hse06": 5.777, "dielectric_dependent_pbe0": 6.591, "dielectric_dependent_pbe0_with_vibrations": 6.393}, "cations": {"B": {"anions_around": 3.0, "median_bond_angstrom": 1.371}, "Sc": {"anions_around": 5.971, "median_bond_angstrom": 2.127}}, "largest_force_left_ev_angstrom": 0.056, "structure_from_learned_potential": {"lattice_angstrom": [[10.952, 0.0, 0.0], [0.0, 10.952, 0.0], [0.0, 0.0, 10.952]], "sites_fractional": [["B", 0.614, 0.4664, 0.3277], ["O", 0.0507, 0.0874, 0.9553], ["O", 0.5766, 0.4773, 0.041], ["B", 0.0408, 0.5413, 0.804], ["O", 0.4235, 0.1246, 0.4338], ["O", 0.9748, 0.6632, 0.163], ["O", 0.4982, 0.957, 0.9571], ["Sc", 0.7593, 0.475, 0.1255], ["O", 0.4076, 0.6691, 0.4275], ["O", 0.8867, 0.7579, 0.6664], ["O", 0.0819, 0.316, 0.8942], ["O", 0.0127, 0.0508, 0.6934], ["O", 0.1888, 0.855, 0.0621], ["O", 0.748, 0.9713, 0.544], ["Sc", 0.0503, 0.4215, 0.5383], ["B", 0.7456, 0.7029, 0.9243], ["Sc", 0.0581, 0.728, 0.0124], ["O", 0.229, 0.525, 0.54], ["B", 0.1251, 0.8883, 0.3612], ["Sc", 0.3059, 0.0464, 0.325], ["O", 0.8237, 0.1417, 0.9489], ["B", 0.9948, 0.7725, 0.7262], ["Sc", 0.9073, 0.9652, 0.9024], ["O", 0.7604, 0.8212, 0.8888], ["Sc", 0.3676, 0.8342, 0.0093], ["O", 0.8185, 0.9569, 0.2783], ["O", 0.2154, 0.6095, 0.0546], ["O", 0.3148, 0.1501, 0.9099], ["O", 0.0077, 0.8195, 0.8426], ["Sc", 0.9624, 0.2614, 0.0253], ["Sc", 0.1981, 0.4407, 0.9633], ["O", 0.1687, 0.5511, 0.7962], ["O", 0.6473, 0.3608, 0.26], ["O", 0.0696, 0.8425, 0.4609], ["Sc", 0.2233, 0.3323, 0.2265], ["Sc", 0.1941, 0.692, 0.4673], ["O", 0.1091, 0.3443, 0.3724], ["Sc", 0.8502, 0.6364, 0.5152], ["O", 0.1019, 0.7497, 0.6666], ["O", 0.2992, 0.8116, 0.5899], ["O", 0.75, 0.6712, 0.0514], ["Sc", 0.5771, 0.3219, 0.6137], ["B", 0.7941, 0.1501, 0.8302], ["O", 0.7713, 0.0369, 0.7726], ["O", 0.9724, 0.4909, 0.712], ["B", 0.8137, 0.0688, 0.2172], ["Sc", 0.5629, 0.6608, 0.1077], ["Sc", 0.5609, 0.0132, 0.1139], ["Sc", 0.1371, 0.1643, 0.8025], ["O", 0.5389, 0.9104, 0.683], ["Sc", 0.0261, 0.5206, 0.264], ["O", 0.1821, 0.0831, 0.4695], ["O", 0.3086, 0.8624, 0.8414], ["Sc", 0.7194, 0.8547, 0.6994], ["Sc", 0.8403, 0.787, 0.1854], ["Sc", 0.8053, 0.4413, 0.81], ["O", 0.922, 0.1395, 0.198], ["Sc", 0.1469, 0.9472, 0.6069], ["O", 0.7168, 0.6116, 0.8444], ["O", 0.1971, 0.1525, 0.2183], ["O", 0.1767, 0.2997, 0.656], ["O", 0.5268, 0.8944, 0.4369], ["O", 0.481, 0.6938, 0.9507], ["O", 0.0248, 0.5857, 0.4447], ["O", 0.8699, 0.4255, 0.2598], ["O", 0.8427, 0.4501, 0.5199], ["O", 0.2475, 0.8542, 0.3442], ["O", 0.6294, 0.4181, 0.7526], ["O", 0.9456, 0.887, 0.0655], ["O", 0.6854, 0.2065, 0.5199], ["O", 0.3786, 0.6916, 0.1683], ["O", 0.4026, 0.3599, 0.5707], ["Sc", 0.2946, 0.4428, 0.6961], ["O", 0.4766, 0.1813, 0.06], ["Sc", 0.7078, 0.8565, 0.4036], ["Sc", 0.5201, 0.5403, 0.8519], ["Sc", 0.39, 0.4883, 0.4345], ["O", 0.2146, 0.5885, 0.274], ["O", 0.39, 0.3942, 0.2783], ["Sc", 0.8489, 0.1169, 0.6078], ["Sc", 0.4198, 0.0123, 0.7983], ["O", 0.4031, 0.9606, 0.1923], ["O", 0.0883, 0.395, 0.1227], ["O", 0.8192, 0.7222, 0.3576], ["O", 0.6749, 0.7321, 0.5602], ["O", 0.3658, 0.4372, 0.8621], ["O", 0.2621, 0.0603, 0.6978], ["O", 0.423, 0.6179, 0.6988], ["Sc", 0.4846, 0.7555, 0.5763], ["Sc", 0.4363, 0.8089, 0.3028], ["O", 0.3173, 0.3166, 0.0573], ["O", 0.7032, 0.1088, 0.1801], ["Sc", 0.5004, 0.3464, 0.1397], ["O", 0.9909, 0.5792, 0.9098], ["Sc", 0.0487, 0.1561, 0.3522], ["O", 0.071, 0.9698, 0.2879], ["Sc", 0.5648, 0.0525, 0.5409], ["Sc", 0.3141, 0.1875, 0.5739], ["Sc", 0.7912, 0.3256, 0.4047], ["B", 0.3658, 0.2104, 0.0034], ["O", 0.4866, 0.157, 0.6731], ["O", 0.8125, 0.2472, 0.7531], ["O", 0.9259, 0.2136, 0.4718], ["O", 0.5862, 0.4518, 0.4483], ["B", 0.2673, 0.6294, 0.1678], ["O", 0.6205, 0.5723, 0.2648], ["O", 0.6061, 0.8237, 0.2031], ["Sc", 0.0963, 0.9985, 0.1078], ["Sc", 0.2708, 0.7191, 0.7469], ["O", 0.8301, 0.3877, 0.986]]}, "structure_after_r2scan": {"lattice_angstrom": [[10.875, -0.283, -0.053], [-0.283, 10.741, 0.044], [-0.053, 0.044, 11.206]], "sites_fractional": [["B", 0.6172, 0.4756, 0.3273], ["O", 0.044, 0.0864, 0.962], ["O", 0.5794, 0.4765, 0.0419], ["B", 0.0439, 0.5402, 0.7887], ["O", 0.427, 0.124, 0.443], ["O", 0.944, 0.6369, 0.1547], ["O", 0.4922, 0.9555, 0.9595], ["Sc", 0.7731, 0.4871, 0.1261], ["O", 0.4056, 0.6673, 0.4202], ["O", 0.8824, 0.7605, 0.6762], ["O", 0.0811, 0.3147, 0.891], ["O", 0.0158, 0.0541, 0.6888], ["O", 0.1792, 0.8548, 0.0628], ["O", 0.7561, 0.9767, 0.5542], ["Sc", 0.0558, 0.4077, 0.5309], ["B", 0.7346, 0.7119, 0.9273], ["Sc", 0.0413, 0.7243, 0.0142], ["O", 0.2309, 0.5187, 0.5358], ["B", 0.1241, 0.8809, 0.3637], ["Sc", 0.3104, 0.0466, 0.3295], ["O", 0.8132, 0.1454, 0.9515], ["B", 0.9857, 0.7813, 0.7442], ["Sc", 0.8904, 0.9671, 0.9211], ["O", 0.7416, 0.8338, 0.8933], ["Sc", 0.3588, 0.8261, 0.0029], ["O", 0.8138, 0.9614, 0.2855], ["O", 0.2086, 0.614, 0.0491], ["O", 0.3156, 0.1472, 0.9074], ["O", 0.988, 0.8252, 0.859], ["Sc", 0.9604, 0.2653, 0.026], ["Sc", 0.2037, 0.4394, 0.9568], ["O", 0.1724, 0.5481, 0.7905], ["O", 0.646, 0.3664, 0.2666], ["O", 0.0746, 0.827, 0.4632], ["Sc", 0.2244, 0.3294, 0.2164], ["Sc", 0.205, 0.6848, 0.4527], ["O", 0.1199, 0.3417, 0.3644], ["Sc", 0.8674, 0.6355, 0.5179], ["O", 0.0966, 0.767, 0.6919], ["O", 0.297, 0.8032, 0.5831], ["O", 0.7416, 0.68, 0.049], ["Sc", 0.586, 0.3311, 0.611], ["B", 0.7944, 0.1556, 0.8325], ["O", 0.7741, 0.0417, 0.7739], ["O", 0.9757, 0.4911, 0.6952], ["B", 0.8163, 0.0721, 0.2203], ["Sc", 0.5564, 0.6568, 0.1039], ["Sc", 0.5649, 0.0156, 0.111], ["Sc", 0.1377, 0.1592, 0.8045], ["O", 0.5366, 0.9087, 0.6818], ["Sc", 0.0259, 0.5107, 0.2611], ["O", 0.1824, 0.0799, 0.4695], ["O", 0.3061, 0.8575, 0.8397], ["Sc", 0.7181, 0.8548, 0.7032], ["Sc", 0.8251, 0.7851, 0.1957], ["Sc", 0.8127, 0.4522, 0.8169], ["O", 0.9313, 0.1363, 0.1968], ["Sc", 0.1418, 0.9424, 0.6069], ["O", 0.7154, 0.6188, 0.847], ["O", 0.1983, 0.1458, 0.2218], ["O", 0.1774, 0.2929, 0.6549], ["O", 0.5368, 0.8941, 0.4355], ["O", 0.4747, 0.6868, 0.9492], ["O", 0.029, 0.575, 0.4379], ["O", 0.8746, 0.4038, 0.2524], ["O", 0.828, 0.4525, 0.509], ["O", 0.2479, 0.8545, 0.3418], ["O", 0.6344, 0.4201, 0.7546], ["O", 0.9346, 0.8809, 0.0773], ["O", 0.6894, 0.2088, 0.5235], ["O", 0.3768, 0.6957, 0.1636], ["O", 0.4071, 0.3605, 0.5727], ["Sc", 0.2985, 0.4424, 0.6921], ["O", 0.4809, 0.1829, 0.0534], ["Sc", 0.719, 0.8592, 0.4214], ["Sc", 0.5224, 0.5373, 0.8504], ["Sc", 0.3917, 0.4806, 0.4311], ["O", 0.2081, 0.5932, 0.2645], ["O", 0.3906, 0.3959, 0.2731], ["Sc", 0.8571, 0.1277, 0.6166], ["Sc", 0.4223, 0.0131, 0.7991], ["O", 0.4138, 0.9718, 0.2036], ["O", 0.0899, 0.3918, 0.1158], ["O", 0.8268, 0.7263, 0.3678], ["O", 0.674, 0.7337, 0.5642], ["O", 0.3645, 0.4299, 0.8576], ["O", 0.2625, 0.0537, 0.6998], ["O", 0.4253, 0.6154, 0.6974], ["Sc", 0.4854, 0.7525, 0.5716], ["Sc", 0.4462, 0.813, 0.2975], ["O", 0.3194, 0.3131, 0.0542], ["O", 0.709, 0.1177, 0.1834], ["Sc", 0.5057, 0.3437, 0.143], ["O", 0.9861, 0.5779, 0.8879], ["Sc", 0.0507, 0.1511, 0.355], ["O", 0.0637, 0.958, 0.2927], ["Sc", 0.5673, 0.0537, 0.5458], ["Sc", 0.3173, 0.1835, 0.5779], ["Sc", 0.7892, 0.3201, 0.3987], ["B", 0.369, 0.2096, 0.999], ["O", 0.4916, 0.1586, 0.6743], ["O", 0.8212, 0.2565, 0.7599], ["O", 0.9371, 0.2247, 0.4757], ["O", 0.5814, 0.4625, 0.4434], ["B", 0.2615, 0.6337, 0.1607], ["O", 0.6306, 0.5815, 0.2612], ["O", 0.6067, 0.8269, 0.1922], ["Sc", 0.0921, 0.9991, 0.1146], ["Sc", 0.2709, 0.7177, 0.7389], ["O", 0.8328, 0.3965, 0.9888]]}, "run_times": ["r²SCAN and HSE06 on the channel's crystal in our DFT code (4 atoms): 11 s on 16 vCPUs (Intel Xeon).", "melt and quench of the insulator on the channel with PET-MAD, 10 runs (292 atoms): 1,120 to 2,130 s each on 16 vCPUs (AMD EPYC, Intel Xeon).", "r²SCAN relaxation of the stack in our DFT code, 10 runs (382 atoms): 392 to 1,082 s each on 16 vCPUs (AMD EPYC, Intel Xeon).", "melt, quench and vibrations of the glass with PET-MAD, on its energy's gradient, 6 runs (110 atoms): 3,380 to 3,686 s each on 4 vCPUs (AMD EPYC).", "r²SCAN relaxation of the glass in our DFT code, 6 runs (110 atoms): 105 to 406 s each on 16 vCPUs (AMD EPYC, Intel Xeon).", "levels of the glass in our DFT code, once with HSE06 and twice with dielectric-dependent PBE0, 6 runs (110 atoms): 232 to 527 s each on 16 vCPUs (AMD EPYC, Intel Xeon)."]}